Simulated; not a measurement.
{"formula": "LiAcPt2Ge2", "space_group": "P-3m1", "property": "orbital make-up of the electronic states", "method": {"name": "r²SCAN, with Löwdin's projections of the states", "program": "our DFT code", "known_error": "In our tests on 61 crystals, our DFT code and VASP agreed within 0.05 eV on a centre and 1 point on a share nine times in ten, but another choice of orbitals often changes a share by 10 to 60% of itself, and typically moves a centre by 0.1 eV, or by 0.3 for an early metal's d and 0.7 for a metal's p."}, "notes": ["Our DFT code projects the states on free atoms' orbitals, made orthogonal by Löwdin's method, and our own script averages over energy, so counts and shares are approximate.", "A shell's centre is the mean energy of the middle 80% of its filled states, over all its element's atoms, and its marks are the means around their 10% and 90% points. Its count includes its share of the bonds, so a formally empty shell has one too.", "Energies are from the Fermi level, and states are counted down to −12 eV, or −17 for Ac 6d, Ge 4s and Ge 4p. A shell may have gaps between its marks, so its centre is a mean and needn't be a level. Weight in a distant band can pull a mark far out, and the centre too.", "Densities of states are of both spins, and are converged to about 5%, except beside narrow peaks and in dips. Those at the Fermi level are averaged over about 0.1 eV, so beside a steep edge they take in its tail.", "The rest of the states lies in shells that aren't named, such as most elements' outer s, or in no orbital, as between the atoms. Most metals' empty p shells aren't projected on, so their neighbours' counts and shares take in part of that weight.", "The d shell of Ac is wide enough to take in part of the neighbours' states, so its weight in the filled states and at the Fermi level can be too high.", "The f shell of Ac is empty in the free atom, so its count is mixed in from other states, and its weight in the filled states and at the Fermi level depends much on the projection.", "These states are calculated without spin–orbit coupling, which would split Pt 5d."], "structure": {"cell": {"a": 4.364, "c": 7.187}, "sites": [["Li", "1a", 0, 0, 0], ["Ac", "1b", 0, 0, 0.5], ["Pt", "2d", "1/3", "2/3", 0.1877], ["Ge", "2d", "1/3", "2/3", 0.8228]], "relaxed_in": "r²SCAN", "starting_structure": "a calculated one from the Alexandria database"}, "values": {"filled_shells": {"Ac 6d": {"electrons_per_atom": 2.1, "centre_eV": -2.89, "lower_mark_eV": -8.2, "upper_mark_eV": -0.3}, "Ac 5f": {"electrons_per_atom": 0.4, "centre_eV": -3.08, "lower_mark_eV": -8.4, "upper_mark_eV": -0.5}, "Pt 5d": {"electrons_per_atom": 9.0, "centre_eV": -3.63, "lower_mark_eV": -5.2, "upper_mark_eV": -2.0}, "Ge 4s": {"electrons_per_atom": 1.4, "centre_eV": -9.08, "lower_mark_eV": -10.5, "upper_mark_eV": -3.2}, "Ge 4p": {"electrons_per_atom": 2.9, "centre_eV": -3.48, "lower_mark_eV": -6.1, "upper_mark_eV": -0.5}}, "states_at_the_fermi_level_per_eV_per_atom": 0.55, "mean_states_per_eV_per_atom_in_ranges_from_the_fermi_level": {"−1.5 to 0 eV": 0.45, "−0.3 to 0 eV": 0.53, "0 to 0.3 eV": 0.51, "0 to 1.5 eV": 0.39}, "shares_at_the_fermi_level_percent": {"Ge 4p": 42, "Ac 6d": 23, "Pt 5d": 21, "Ac 5f": 3, "Ge 4s": 2, "the rest": 9}, "states_at_the_fermi_level_per_eV_per_atom_of_its_element": {"Ac 6d": 0.75, "Ac 5f": 0.11, "Pt 5d": 0.35, "Ge 4s": 0.035, "Ge 4p": 0.68}}, "ground_state": {"method": "r²SCAN", "program": "our DFT code", "energy_above_hull_meV_per_atom": 9, "magnetic_order": "none"}, "notes_on_the_results": {"notes": ["Within 1.5 eV of the Fermi level the density of states, per eV and atom and averaged over about 0.1 eV, is highest (0.55) at −0.05 eV. Within 1.5 eV of the Fermi level it is lowest (0.26) at the upper end of that range."]}, "run_times": {"this_property": ["Our DFT code, r²SCAN single point with density of states (6 atoms, 405 k-points, 2,601-point k-mesh for the density of states): 38 s on 4 vCPUs (AMD EPYC)."]}}